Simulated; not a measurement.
{"formula": "Ir", "space_group": "Fm-3m", "property": "relaxed structure and ground state", "method": {"name": "RPBE", "program": "dft", "in_general": "The crystal is relaxed with density functional theory in a plane-wave PAW code, using RPBE, a GGA functional, with spin. DFT starts from a learned potential's guess (PET-MAD or PET-OMat) where that lies near the starting structure, and from the starting structure too where the guess goes far. A few collinear magnetic orders are tried wherever a moment survives, and the relaxation keeps the starting symmetry unless such an order lowers it. All this is at 0 K, for perfectly ordered crystals, without zero-point energy, spin–orbit coupling, a Hubbard U or long-range dispersion forces."}, "values": {"volume_Å3_per_atom": 14.67, "density_g_per_cm3": 21.75, "formation_energy_eV_per_atom": 0.0, "band_gap_eV": 0.0, "magnetic_order": "none"}, "structure": {"cell": {"a": 3.886}, "sites": [["Ir", "4a", 0, 0, 0]], "relaxed_in": "RPBE", "starting_structure": "a measured one from the Crystallography Open Database", "before_relaxation": {"space_group": "Fm-3m", "cell": {"a": 3.839}, "sites": [["Ir", "4a", 0, 0, 0]]}}, "measured": ["Measured at an unlisted temperature: a = 3.839 Å (Wyckoff, Crystal Structures, volume 1, 1963; COD 9008470). The relaxed volume is 3.7% larger."], "notes_on_the_results": {"notes": ["Relaxed Ir: space group Fm-3m, 1 atom in the primitive cell, 14.67 Å³ per atom, 21.75 g/cm³", "Neighbours: Ir has 12 Ir at 2.75 Å [cuboctahedron].", "Formation energy: 0.000 eV per atom, from fcc Ir (space group Fm-3m).", "Magnetism: no moments. No lower state came from starting with parallel or opposed spins.", "Band gap (RPBE): none, so it is a metal. The density of states at the Fermi level, averaged over about 0.1 eV, is 0.97 per eV per atom."]}, "run_times": {"this_calculation": ["RPBE single point, 6 runs: from 1 s (1 atom, 9×9×9 k-mesh, spin-polarised) to 6 s (2 atoms, 2,048 k-points, spin-polarised, light settings) on 4 vCPUs, summing to 13 s.", "RPBE relaxation, 2 runs (1 atom): 3 s (18×18×18 k-mesh, 5 steps) and 9 s (24×24×24 k-mesh, 4 steps) on 4 vCPUs.", "RPBE single point with band energies (1 atom, 14×14×14 k-mesh, bands at 413 k-points): 1 s on 4 vCPUs (AMD EPYC).", "Together these used 1.7 vCPU-minutes."]}}